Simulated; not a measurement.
{"formula": "RbKSiTeS2", "space_group": "C2/m", "property": "effective masses", "method": {"name": "r²SCAN+rVV10 without spin–orbit coupling or phonons, as the bare bands' conductivity masses, averaged over each edge's carriers at 300 K", "program": "The DFT code and BoltzTraP2 26.3.1", "known_error": "In our tests against HSE06 with spin–orbit coupling, r²SCAN's mean masses were 8% off for the electrons of 12 semiconductors and 13% off for the holes of nine, which were mostly too light."}, "notes": ["A carrier's mass is the harmonic mean over directions.", "The distance to the next band is the least at one k-point, among the states within 0.1 eV of the edge.", "Spin–orbit coupling on its heavy atoms can change the masses markedly.", "Coordinates of k are in the reciprocal axes of the conventional cell.", "The remaining notes are on the crystal's structure and ground state.", "The gap in r²SCAN+rVV10 is typically 20 to 30% too narrow, by our tests."], "caution": "Some of these results are doubtful; see the notes after them.", "structure": {"cell": {"a": 14.197, "b": 7.051, "c": 9.83, "beta": 127.95}, "sites": [["Rb", "4i", 0.167, 0, 0.7817], ["K", "4i", 0.4067, 0, 0.6541], ["Si", "4i", 0.1139, 0, 0.1797], ["Te", "4i", 0.3094, 0, 0.2386], ["S", "4g", 0, 0.2297, 0], ["S", "4i", 0.1219, 0, 0.3969]], "relaxed_in": "r²SCAN+rVV10", "starting_structure": "a calculated one from the Open Quantum Materials Database"}, "values": {"electron_mass_mₑ": 1.0, "electron_masses_by_direction_mₑ": {"at 17° from the normal to the bc plane": 0.7, "along b": 0.81, "at 17° from c": 3.1}, "electron_density_of_states_mass_mₑ": 1.2, "effective_density_of_conduction_states_at_300_K_per_cm3": 3.3e+19, "conduction_bottom_at": "zone-boundary point k = (1, 0, −0.5)", "distance_to_the_next_conduction_band_eV": 0.75, "hole_mass_mₑ": 1.9, "hole_masses_by_direction_mₑ": {"at 10° from the normal to the bc plane": 1.3, "along b": 1.4, "at 10° from c": 7.7}, "hole_density_of_states_mass_mₑ": 3.9, "effective_density_of_valence_states_at_300_K_per_cm3": 2e+20, "valence_top_at": "Γ", "distance_to_the_next_valence_band_eV": 0.0}, "ground_state": {"method": "r²SCAN+rVV10", "program": "dft", "energy_above_hull_meV_per_atom": 27, "magnetic_order": "none"}, "notes_on_the_results": {"notes": ["With spin–orbit coupling the valence top is at a point near k = (0.83, 0, −0.5), so the holes' masses may differ from these."]}, "run_times": {"this_property": ["r²SCAN+rVV10 single point with band energies, 5 runs (12 atoms, 30 k-points): from 7 s (bands at 46 k-points) to 37 s (bands at 320 k-points) on 16 vCPUs, summing to 2.1 min.", "BoltzTraP2, band interpolation and Boltzmann transport (12 atoms, 5 bands, 556 irreducible k-points): 4 s on 4 vCPUs (AMD EPYC).", "Together these used 34 vCPU-minutes."]}}